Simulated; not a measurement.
{"step": "Co(tmeda)Cl2* + Si* → Co(tmeda)Cl* + SiCl*", "abbreviations": {"tmeda": "tetramethylethylenediamine, C6H16N2"}, "face": "Co(0001)", "about": "Part of a network of reactions for the thermal atomic layer deposition of Co on itself. The slab was cut from the crystal at rev-vdW-DF2's lattice (a = 2.478, c = 4.003 Å), and is 6.0 Å thick, with its lowest 50% of atoms held. It's a magnet in rev-vdW-DF2, with up to 1.7 μB on an atom, and the learned potentials that proposed its structures take no spin. In rev-vdW-DF2's tests of this slab with Cl, CO and an adatom, a finer k-mesh than the energies' moved an energy of adsorption by up to 0.02 eV (1.2%), a wider cell (where the site was the same) by 0.01 eV (0.7%), and more held layers by 0.02 eV (0.9%), where the percentages are of those energies' mean size. r²SCAN+rVV10 makes the clean slab a stronger magnet than rev-vdW-DF2 does (1.80 μB an atom against 1.67), and can stand apart on it: counted from CH₄ and H₂, it puts a C atom 0.67 eV higher, against at most 0.13 on the pure metals without spin.", "method": "Plane-wave PAW DFT in our DFT code. rev-vdW-DF2 made the structures and vibrations, from starts that learned potentials proposed, and r²SCAN+rVV10, optB88-vdW and RPBE are single points on those structures. optB88-vdW is close kin to rev-vdW-DF2, so their agreement shows little, and RPBE has no dispersion, so it binds large fragments too weakly. A star marks what is adsorbed. Each fragment is alone in its cell on a clean face, where a film that grows is crowded and rough. Energies are electronic, with no zero-point energy unless they say so. The slab is Co100, with its lowest 50 atoms held, in a cell of 1.33 nm² by 25 Å, with a dipole correction. Its k-mesh is 2×2 shifted for structures and 2×2 shifted for energies, which are extrapolated from a Gaussian smearing of 0.2 eV. Each energy had a search for lower electronic states. rev-vdW-DF2's also tested for a magnet, and the other methods have spin only where it found one. Wavenumbers are with the slab held still, so by the reduced mass the stretch of a bond to one of its atoms is too low, by up to about half where that atom is much the lighter. Reactants and products are each at their lowest found, and apart, from runs that aren't among those timed here. For a metal complex that any cycle doses, a whole silane, H2, O2, O3 and N2O, that is only among the forms in which it lands from the gas. Atoms count as bonded within 1.22 times the sum of their covalent radii plus 0.1 Å, and hollows of different stacking aren't told apart.", "search": "The learned potential PET-MAD began 36 scans and 80 guesses with the bonds half made, and refined the lowest. Another learned potential climbed from 32 copies of the lowest tops. DFT tried 1 of the lowest paths, and a lower one may exist. Moves between sites and conformers are taken to be faster than the step. One calculator jumped between all these structures, which is the likely cause of any warning on its trajectory's energy.", "known_errors": ["Against 15 barriers of small molecules on Ru, Rh, Ir and NiAl, derived from measurements (three are those of functionals that match molecular beams, one of them RPBE), the mean absolute error was 0.41 eV (46% of the mean size) in rev-vdW-DF2, 0.50 (55%) in r²SCAN+rVV10, 0.35 (39%) in optB88-vdW and 0.16 (18%) in RPBE. On average rev-vdW-DF2 put the 7 from the gas 0.56 eV (77%) too low, the 5 splittings on the surface 0.29 eV (31%) too low and the 3 recombinations 0.28 eV (22%) too high. In rev-vdW-DF2, 29 differences between them of over 0.2 eV (0.87 on average) were 58% off, and 86% had the right sign. So rev-vdW-DF2 missed our pass mark (0.2 eV and 25%, with differences under 50% off and 85% right in sign). RPBE met it. Trends between faces are barely tested. No measured case had a halogen, a precursor or a large ligand, or was on Mo or a silicide.", "In all 26 whole reactions that were checked against tabulated enthalpies (of metal halides, carbonyls and RuO₄), all four methods put the way from the gaseous precursor to the film too far uphill, by a mean 1.6 to 1.9 eV a molecule (47% to 57% of the mean size). Their spread doesn't show this error, and how it's shared among the steps is unknown.", "A random 162 steps were searched again on PET-MAD alone, about three times as hard and from another seed. In rev-vdW-DF2 its top was over 0.1 eV lower (about 14% of a typical barrier) in 24, and that much higher in 11. Only 10 of the lower ones were converged saddles that lead to the products, and those were at most 0.5 eV lower.", "As a test of the program alone, VASP made r²SCAN+rVV10 single points on the same structures for 1099 steps of smaller fragments without spin. Its barriers differed from our DFT code's by a mean 0.004 eV (0.6% of their mean size), and by at most 0.03."], "outcome": "On the lowest proposed path DFT couldn't converge this step's saddle, so the barrier is only an estimate, which may be too high or too low. The top is no stationary point: DFT relaxed it with its reacting coordinates held where PET-MAD's path was highest, and with springs on any other bond within the adsorbate that was about to part. ", "reaction_energy_eV": {"rev-vdW-DF2": 0.04, "r²SCAN+rVV10": 0.33, "optB88-vdW": 0.04, "RPBE": -0.33, "range": "0.66 eV, 357% of their mean size (0.29 eV without RPBE)", "signs": "differ, but only by RPBE's"}, "in_rev-vdW-DF2": {"apart": {"Co(tmeda)Cl2*": "Co to 2 Co; Cl to 3 Co (×2)", "Si*": "Si to 3 Co", "Co(tmeda)Cl*": "Co to 3 Co; Cl to 1 Co", "SiCl*": "Si to 3 Co"}, "at_the_top": {"bonds_to_the_slab_Å": {"Co1–Co(s)": [2.3, 2.31, 2.42], "Cl26–Co(s)": [2.41, 2.42, 2.54], "Cl27–Co(s)": [2.47, 2.56], "Si28–Co(s)": [2.21, 2.24, 2.67, 2.81]}, "own_bonds_Å": {"Co1–N6": 2.26, "C2–N6": 1.48, "N6–C7": 1.48, "N6–C11": 1.48, "C11–C14": 1.51, "Co1–N17": 2.19, "C14–N17": 1.49, "N17–C18": 1.48, "N17–C22": 1.48, "Co1–Cl26": 2.52, "Cl27–Si28": 2.42}, "bader_charge_e": -0.08, "bader_charges_e": {"Co1": 0.47, "C2": 0.29, "N6": -0.95, "C7": 0.29, "C11": 0.31, "C14": 0.3, "N17": -0.95, "C18": 0.28, "C22": 0.29, "Cl26": -0.56, "Cl27": -0.61, "Si28": 0.51}, "work_function_eV": {"clean": 5.22, "with_it": 3.64}, "d_band_centre_of_the_bonded_atoms_when_clean_eV": -1.39, "moment_of_the_cell_μB": {"clean": 165.6, "with_it": 166.12}, "largest_move_of_a_slab_atom_Å": 0.12, "wavenumbers_cm-1": "18i 45 55 58 69 80 86 98 105 110 125 135 163 174 183 189 204 209 222 234 256 268 282 292 295 311 370 379 439 441 452 479 578 761 786 918 936 983 992 1000 1023 1052 1077 1078 1101 1140 1164 1190 1217 1223 1265 1269 1334 1366 1382 1386 1408 1413 1418 1420 1425 1426 1437 1437 1445 1448 1452 1455 2872 2877 2881 2886 2893 2899 2958 2963 2968 2982 2999 3002 3039 3042 3044 3055", "structure_Å": "Co1 0.00 0.00 1.86; C2 -0.88 -2.53 3.56; H3 -1.86 -2.03 3.63; H4 -0.75 -3.19 4.44; H5 -0.86 -3.14 2.65; N6 0.20 -1.53 3.51; C7 1.49 -2.25 3.43; H8 1.49 -2.88 2.53; H9 2.33 -1.56 3.36; H10 1.62 -2.90 4.32; C11 0.16 -0.70 4.74; H12 0.53 -1.27 5.61; H13 -0.90 -0.45 4.94; C14 0.97 0.57 4.56; H15 0.99 1.15 5.51; H16 2.01 0.32 4.31; N17 0.44 1.42 3.47; C18 1.44 2.46 3.18; H19 1.04 3.16 2.43; H20 2.36 2.01 2.79; H21 1.67 3.03 4.10; C22 -0.79 2.12 3.90; H23 -1.58 1.41 4.19; H24 -1.17 2.73 3.07; H25 -0.56 2.78 4.76; Cl26 -2.52 -0.02 2.02; Cl27 4.19 0.35 2.25; Si28 6.56 0.22 1.76; Co(s) -1.38 -0.86 0.07; Co(s) 1.12 -0.86 0.04; Co(s) -0.13 1.39 0.02; Co(s) 8.51 -0.83 0.04; Co(s) -2.63 1.37 0.04; Co(s) 4.81 1.31 0.07; Co(s) 3.59 -0.84 0.07; Co(s) 6.07 -0.92 -0.07; Co(s) 7.29 1.40 0.00"}}, "notes": ["Whatever has over nine atoms other than H is in a wider cell than the rest. Each energy is taken against its own cell's clean slab.", "Past the top further bonds part, to give Co(tmeda)* + SiCl* + Cl*, so the path doesn't end at the equation's products, and any backward rate follows only from detailed balance."], "doubts": ["Some of these results are doubtful; see the notes after them."], "notes_on_the_results": {"doubts": ["Co(tmeda)Cl2* is 1.76 eV higher in rev-vdW-DF2 in the lowest pose found with no bond past the usual limit.", "Co(tmeda)Cl* has a pose 0.29 eV lower in rev-vdW-DF2 that counts as broken, though its Co–Cl distance is only 2.90 Å, so its energy depends on where a bond is taken to end."]}, "run_times": ["a search for a fragment's poses with the learned potential PET-MAD (127 atoms): 2,155 s on 16 vCPUs (AMD EPYC).", "a search for a step's saddles with the learned potential PET-MAD (128 atoms): 4,786 s on 16 vCPUs (Intel Xeon).", "rev-vdW-DF2 search for a saddle and its ends in our DFT code, with the learned potential PET-MAD choosing the steps (128 atoms): 28,361 s on 16 vCPUs (Intel Xeon).", "rev-vdW-DF2 relaxation of a slab in our DFT code (100 atoms): 225 s on 16 vCPUs (AMD EPYC).", "rev-vdW-DF2 single point on a slab in our DFT code, with a search for lower electronic states, 3 runs (100 to 128 atoms): 552 to 685 s each on 16 vCPUs (Intel Xeon).", "r²SCAN+rVV10 single point on a slab in our DFT code, with a search for lower electronic states, 2 runs (100 to 128 atoms): 678 to 836 s each on 16 vCPUs (AMD EPYC, Intel Xeon).", "optB88-vdW single point on a slab in our DFT code, with a search for lower electronic states, 2 runs (100 to 128 atoms): 289 to 644 s each on 16 vCPUs (AMD EPYC, Intel Xeon).", "RPBE single point on a slab in our DFT code, with a search for lower electronic states, 2 runs (100 to 128 atoms): 297 to 1,118 s each on 16 vCPUs (AMD EPYC, Intel Xeon).", "searches for saddles and their ends with a learned potential, and not DFT (128 atoms): 39 s on one shared H100.", "rev-vdW-DF2 force constants of an adsorbate by finite differences in our DFT code, 5 runs (128 atoms): 1,506 to 3,373 s each on 16 vCPUs (AMD EPYC, Intel Xeon)."]}